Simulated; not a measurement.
{"formula": "PuWC2", "space_group": "Pnma", "property": "surface energy and work function", "of": {"face": "(0 0 1)", "termination": "C, with W at 0.96 Å beneath it as cut"}, "method": {"name": "r²SCAN on a slab", "program": "dft", "known_error": "In our r²SCAN tests on four faces of Fe and Ni, work functions were 0.25 to 1.0 eV too low, and Fe's mean surface energy matched measurement; other magnets' are untested."}, "notes": ["The slab was started in the crystal's magnetic order, and no other was tried at the face.", "Its f electrons can settle in other orbitals than the crystal's, which isn't checked directly. In our tests that moved a metal's surface energy by about 0.1 J/m², and made an oxide's far too high.", "The surface stress is rough: in our test on one face of a metal, it went from 0.8 to 1.9 N/m with the mesh and the thickness.", "The moments are sizes, for each element's outermost atoms, however deep those lie. Each is within a sphere whose radius is about 0.4 of its atom's shortest bond, so a change in that bond at the face changes the value by that alone.", "The slab is bare and stoichiometric. A learned potential (PET-OMat) chose its cut and starting positions, from which r²SCAN relaxed it. A reconstruction may have been missed, and no other thickness was tried.", "The values leave out spin–orbit coupling.", "The remaining notes are on the crystal's structure and ground state.", "A partly filled 5f shell has several states in r²SCAN, and a calculation can end in one that is up to 0.1 eV per atom above the lowest, with another gap and another ranking of the magnetic orders. In our tests, r²SCAN's volumes for metals with moments on plutonium ran from 6% too small to 10% too large.", "The ground state's moments on plutonium are the spins alone, without the orbital moments that spin–orbit coupling brings. The real moments on plutonium, and their order, may be quite different, and in many such metals they vanish.", "DFT can miss strong correlation in the 5f bands of plutonium, so the real states at the Fermi level may be quite different.", "r²SCAN can give a metal moments that are too large, or that the real one lacks, and can choose the wrong order."], "structure": {"cell": {"a": 5.735, "b": 3.37, "c": 10.805}, "sites": [["Pu", "4c", 0.0775, 0.25, 0.1392], ["W", "4c", 0.4134, 0.25, 0.8944], ["C", "4c", 0.1661, 0.25, 0.7493], ["C", "4c", 0.2254, 0.25, 0.4833]], "relaxed_in": "r²SCAN", "starting_structure": "a calculated one from the Materials Project", "slab": {"atoms": 16, "thickness_A": 10.8, "surface_cell": {"a": 3.37, "b": 5.73, "gamma": 90.0}}}, "values": {"surface_energy_J_per_m2": 1.99, "work_function_eV": 4.34, "tensile_surface_stress_averaged_over_directions_N_per_m": -1.9, "outer_atoms_move_out_from_slab_middle_A": {"C": -0.19}, "moment_within_spheres_of_topmost_atoms_μB": {"Pu": 4.45}, "their_moment_within_spheres_in_the_crystal_μB": {"Pu": 3.93}}, "ground_state": {"method": "r²SCAN", "program": "dft", "energy_above_hull_meV_per_atom": 0, "magnetic_order": "antiferromagnetic"}, "notes_on_the_results": {"notes": ["The cut breaks 20.7 Pu–C (2.64 Å), 10.3 Pu–Pu (3.56 Å), 10.3 Pu–W (3.27 Å), 10.3 W–C (2.22 Å) and 10.3 W–W (3.01 Å) bonds per nm², for the two new faces together.", "The remaining notes are on the crystal's structure and ground state.", "Spin–orbit coupling takes the ground state's density of states at the Fermi level from 0.20 to 0.32 per eV per atom."]}, "run_times": {"this_property": ["The learned potential PET-OMat, first guess at the structure, which DFT may not use (16 atoms): 9 s on 4 vCPUs (AMD EPYC).", "The learned potential PET-OMat, screening and relaxations of candidate slabs, 4 runs (at most 96 atoms): from 26 s (1 face) to 3.8 min (13 faces) on 16 vCPUs, summing to 7.0 min.", "r²SCAN relaxation in a fixed cell, 3 runs (spin-polarised, cell with vacuum): from 8.3 min (16 atoms, 77 k-points, 5 steps) to 56 min (32 atoms, 44 k-points, 8 steps) on 16 vCPUs, summing to 2.0 h.", "r²SCAN single point, 5 runs (spin-polarised): from 4.3 min (16 atoms, 1,020 k-points) to 13 min (32 atoms, 85 k-points, cell with vacuum) on 16 vCPUs (AMD EPYC), summing to 38 min.", "r²SCAN single point (48 atoms, 85 k-points, spin-polarised, cell with vacuum): 62 min on 32 vCPUs (Intel Xeon).", "Together these used 76 vCPU-hours.", "These runs were for 3 cuts of its faces together."]}}